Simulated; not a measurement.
{"formula": "TaZnAl4", "space_group": "Pmmm", "property": "electric field gradients and quadrupole couplings", "method": {"name": "r²SCAN", "program": "dft", "known_error": "In our tests on 74 crystals, 83 quadrupole couplings of various elements lay typically 10% from the measured ones, and within 25% four times in five, though small ones can be far off."}, "notes": ["The gradients are for atoms at rest. Vzz is the tensor's principal value of largest size. A coupling is the size of eQVzz/h, for the isotope's tabulated quadrupole moment Q (Stone, IAEA, INDC(NDS)-0833, 2021). A site's number counts its element's sites in the structure's order.", "Spin–orbit coupling is left out, which can move the gradients at and beside Ta. In our tests it moved some heavy elements' by next to nothing, and Bi's in Bi₂Se₃ by over half."], "caution": "Some of these results are doubtful; see the notes after them.", "structure": {"cell": {"a": 3.019, "b": 3.826, "c": 8.228}, "sites": [["Ta", "1a", 0, 0, 0], ["Zn", "1h", 0.5, 0.5, 0.5], ["Al", "2q", 0, 0, 0.336], ["Al", "2t", 0.5, 0.5, 0.1689]], "relaxed_in": "r²SCAN", "starting_structure": "a calculated one from the Alexandria database"}, "values": {"sites": {"Ta": {"Vzz_1e21_V_per_m2": -22.2, "asymmetry": 0.8, "isotope": "181Ta", "quadrupole_coupling_size_MHz": 1703, "highest_NQR_line_MHz": 340}, "Zn": {"Vzz_1e21_V_per_m2": -5.05, "asymmetry": 0.34, "isotope": "67Zn", "quadrupole_coupling_size_MHz": 14.9, "highest_NQR_line_MHz": 4.37}, "Al1": {"Vzz_1e21_V_per_m2": -2.48, "asymmetry": 0.62, "Vzz_axis": "along c (along its bonds to Al and Ta)", "isotope": "27Al", "quadrupole_coupling_size_MHz": 8.81, "highest_NQR_line_MHz": 2.48}, "Al2": {"Vzz_1e21_V_per_m2": -1.44, "asymmetry": 0.06, "Vzz_axis": "along b", "isotope": "27Al", "quadrupole_coupling_size_MHz": 5.1, "highest_NQR_line_MHz": 1.53}}}, "ground_state": {"method": "r²SCAN", "program": "dft", "energy_above_hull_meV_per_atom": 120, "magnetic_order": "none"}, "notes_on_the_results": {"notes": ["By Löwdin's projections, Al1's p orbital along the axis of Vzz holds 0.84 electrons, and the two across it 0.75 each on average; Al2's p orbital along the axis of Vzz holds 0.79 electrons, and the two across it 0.77 each on average. These counts move charge from anions to cations, so they compare only between sites with like neighbours, and to about 0.03 electron. In our tests an imbalance of under 0.2 electron followed the gradient poorly.", "At Ta and Zn, a coarser mesh of k-points may change the gradient by up to a quarter, or by 0.04 × 10²¹ V/m² where it is small."]}, "run_times": {"this_property": ["r²SCAN single point with electric field gradients (6 atoms, 3,990 k-points): 11 s on 16 vCPUs (AMD EPYC).", "r²SCAN single point with electric field gradients (6 atoms, 2,028 k-points): 20 s on 4 vCPUs (AMD EPYC).", "r²SCAN single point (6 atoms, 864 k-points): 12 s on 4 vCPUs (AMD EPYC).", "Together these used 5.1 vCPU-minutes."]}}